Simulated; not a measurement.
{"formula": "Mg2SnN", "space_group": "P6_3/mmc", "property": "plasma frequency and Fermi velocity", "method": {"name": "r²SCAN", "program": "The DFT code and BoltzTraP2 26.3.1", "known_error": "In our tests on 28 metals, its plasma frequencies missed the measured ones by 13% in the median and were mostly too high, most of all in the magnets Fe and FeSn, at 1.7 and 2.6 times the measured."}, "notes": ["BoltzTraP2 interpolated the bands from 14326 irreducible k-points. The sums over the Fermi surface are at 300 K, without spin–orbit coupling. The plasma frequency is Drude's, unscreened. All electrons are taken to have one mean free path λ, which isn't calculated. Correlations that make electrons heavier are left out."], "values": {"plasma_frequency_eV": 6.11, "rms_fermi_velocity_1e5_m_per_s": 9.8, "resistivity_times_mean_free_path_1e-16_ohm_m2": 15.4, "lowest_plasma_frequency_eV": 1.88, "highest_plasma_frequency_eV": 7.37, "resistivity_times_mean_free_path_along_best_axis_1e-16_ohm_m2": 11.2, "resistivity_times_mean_free_path_along_worst_axis_1e-16_ohm_m2": 65.1}, "structure": {"cell": {"a": 3.225, "c": 15.002}, "sites": [["Mg", "4f", "1/3", "2/3", 0.5679], ["Sn", "2c", "1/3", "2/3", 0.25], ["N", "2a", 0, 0, 0]], "relaxed_in": "r²SCAN", "starting_structure": "a calculated one, made by putting other elements into a structure from the Materials Project or the Crystallography Open Database and relaxing it with the learned potential PET-OMat"}, "ground_state": {"method": "r²SCAN", "program": "dft", "energy_above_hull_meV_per_atom": 58, "magnetic_order": "none"}, "notes_on_the_results": {"notes": ["The plasma frequency is 7.37 eV in the ab plane and 1.88 along c, with a root mean square of 6.11. On their own k-mesh, these sums have 0.25 states per eV and atom at the Fermi level.", "The resistivity times λ is 11.2 × 10⁻¹⁶ Ω m² in the ab plane and 65.1 along c, with a harmonic mean of 15.4."]}, "run_times": {"this_property": ["r²SCAN single point with band energies, 2 runs (8 atoms, 432 k-points): 10 s (bands at 48 k-points) and 16 s (bands at 132 k-points) on 4 vCPUs (AMD EPYC).", "r²SCAN single point with band energies, 17 runs (8 atoms, 432 k-points): from 6 s (bands at 320 k-points) to 37 s (bands at 2,387 k-points) on 16 vCPUs (AMD EPYC), summing to 5.2 min.", "BoltzTraP2, band interpolation and Boltzmann transport, 5 runs (8 atoms, 5 bands): from 8 s (132 irreducible k-points) to 44 s (2,030 irreducible k-points) on 4 vCPUs (AMD EPYC), summing to 84 s.", "BoltzTraP2, band interpolation and Boltzmann transport, 2 runs (8 atoms, 5 bands): 2.9 min (5,166 irreducible k-points) and 32 min (14,326 irreducible k-points) on 32 vCPUs (AMD EPYC).", "Together these used 20 vCPU-hours."]}}